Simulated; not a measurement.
{"formula": "Y7Rh2Te2", "space_group": "Imm2", "property": "relaxed structure and formation energy", "method": {"name": "r²SCAN", "program": "dft", "known_error": "On alloys and other crystals with few anions or none in our tests, it missed measured formation enthalpies by 0.05 eV per atom and volumes by 1.5% on average. Its competing phases and elements may have used any of our builds. Put on one zero, their energies agreed within 0.13 meV per atom in nine of ten, but about one magnetic run in fifty ended in another state."}, "notes": ["A learned potential took the relaxation's first steps, and DFT finished it. No distortion of lower symmetry was looked for, except any that an order of spins or orbitals brings, so the crystal may be unstable against one.", "The values with spin–orbit coupling rest on a further run, with no atom moved. All the others leave it out.", "The hull is built from a list of measured and predicted phases of these elements, in the same method. Most of those were relaxed by a learned potential and then loosely by DFT, which in a few left the potential's cell as it was.", "In our tests the cohesive energies of 22 transition metals missed by 0.4 eV per atom on average, and a compound carries its elements' errors in proportion.", "The states at the Fermi level are averaged over about 0.1 eV.", "A label such as Y1 counts that element's sites, in the structure's order.", "The formation energy is relative to hcp Y (ferromagnetic in r²SCAN, unlike the real metal; the moments lower that metal by about 40 meV per Y atom), fcc Rh and trigonal Te.", "Our list of phases has no other structure of this formula, so none was compared."], "structure": {"cell": {"a": 3.945, "b": 15.775, "c": 9.565}, "sites": [["Y", "2a", 0, 0, 0], ["Y", "4d", 0, 0.1301, 0.4132], ["Y", "4d", 0, 0.3156, 0.6216], ["Y", "4d", 0, 0.3544, 0.2656], ["Rh", "4d", 0, 0.2395, 0.927], ["Te", "2a", 0, 0, 0.6612], ["Te", "2b", 0, 0.5, 0.7602]], "relaxed_in": "r²SCAN", "before_relaxation": {"source": "a calculated one, made by putting other elements into a structure from the Materials Project or the Crystallography Open Database and relaxing it with the learned potential PET-OMat", "space_group": "Imm2", "cell": {"a": 3.923, "b": 15.825, "c": 9.579}, "sites": [["Y", "2a", 0, 0, 0], ["Y", "4d", 0, 0.13, 0.4155], ["Y", "4d", 0, 0.3168, 0.6218], ["Y", "4d", 0, 0.3548, 0.2647], ["Rh", "4d", 0, 0.238, 0.9243], ["Te", "2a", 0, 0, 0.6627], ["Te", "2b", 0, 0.5, 0.7628]]}}, "values": {"formation_energy_eV_per_atom": -0.961, "energy_above_hull_meV_per_atom": 0, "cohesive_energy_eV_per_atom": 4.99, "band_gap_eV": 0.0, "states_at_fermi_level_per_eV_per_atom": 0.66, "unenhanced_sommerfeld_coefficient_mJ_per_K2_per_mol_of_atoms": 1.55, "density_g_per_cm3": 6.04, "volume_Å3_per_atom": 27.06, "magnetic_order": "none", "formation_energy_with_spin_orbit_eV_per_atom": -0.957, "band_gap_with_spin_orbit_eV": 0.0, "states_at_fermi_level_with_spin_orbit_per_eV_per_atom": 0.66, "dimensions_of_bonding": 3, "is_polar": true, "nearest_neighbours_Å": {"Y–Rh": 2.85, "Y–Te": 3.14}, "neighbours": {"Y1": "3 Te (2 at 3.18 and 1 at 3.24 Å), 10 Y (4 at 3.70, 4 at 3.77 and 2 at 3.94 Å) and 2 Rh at 3.84 Å", "Y2": "2 Rh at 2.85 Å, 3 Te (1 at 3.14 and 2 at 3.20 Å) and 3 Y (2 at 3.52 and 1 at 3.54 Å)", "Y3": "3 Rh (2 at 2.85 and 1 at 3.16 Å), 1 Te at 3.20 Å and 8 Y at 3.46 to 3.70 Å", "Y4": "3 Rh (2 at 2.91 and 1 at 3.71 Å), 2 Te at 3.19 Å and 10 Y at 3.46 to 3.94 Å", "Rh": "9 Y (7 at 2.85 to 3.16 and 2 at 3.71 to 3.84 Å)", "Te1": "7 Y (2 at 3.14, 4 at 3.19 and 1 at 3.24 Å)", "Te2": "8 Y (2 at 3.18 and 6 at 3.20 Å)"}, "shortest_distances_of_other_pairs_Å": {"Rh–Rh": 3.94}, "lowest_mixture_of_other_formulas": [{"formula": "Y5Rh2", "space_group": "C2/c", "share_of_atoms": 0.455, "formation_energy_eV_per_atom": -0.586, "structure_is_by_analogy": true}, {"formula": "Y6RhTe5", "space_group": "C2/m", "share_of_atoms": 0.312, "formation_energy_eV_per_atom": -1.482, "structure_is_by_analogy": true}, {"formula": "Y6RhTe2", "space_group": "Pnma", "share_of_atoms": 0.234, "formation_energy_eV_per_atom": -0.934, "structure_is_from": "the Materials Project"}], "energy_above_that_mixture_meV_per_atom": -14}, "notes_on_the_results": {"notes": ["Through its 1 to 3 Te, each Y shares a face with 0 to 1 Y, edges with 0 to 2 Y, and corners with 7 to 16 Y (Y–Te–Y 67 to 144°). That count leaves out Rh.", "The relaxed crystal is itself among the listed phases, one built by analogy with a form of Lu₇Rh₂Te₂.", "No lower state came from starting with parallel spins."]}, "run_times": {"relaxation_and_ground_state": ["The learned potential PET-MAD, first guess at the structure, which DFT may not use (11 atoms): 17 s on 4 vCPUs (AMD EPYC).", "r²SCAN single point, 4 runs (11 atoms): from 22 s (135 k-points, light settings) to 63 s (135 k-points, spin-polarised, light settings) on 4 vCPUs (AMD EPYC), summing to 3.4 min.", "r²SCAN single point (11 atoms, 320 k-points): 15 s on 16 vCPUs (AMD EPYC).", "r²SCAN relaxation (11 atoms, 144 k-points, 5 steps): 19 s on 16 vCPUs (AMD EPYC).", "r²SCAN single point with band energies (11 atoms, 160 k-points, bands at 160 k-points): 32 s on 16 vCPUs (AMD EPYC).", "r²SCAN single point with density of states (11 atoms, 81 k-points, 648-point k-mesh for the density of states): 19 s on 16 vCPUs (AMD EPYC).", "r²SCAN+SOC single point with density of states (11 atoms, 81 k-points, 648-point k-mesh for the density of states): 54 s on 16 vCPUs (AMD EPYC).", "Together these used 52 vCPU-minutes."]}}